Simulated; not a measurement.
{"formula": "Sr2Ag(BO3)2", "space_group": "C2/m", "property": "a calculation that gave no result", "of": {"calculation": "magnetocrystalline anisotropy", "settings": {"functional": "r2SCAN", "self-consistent": false}}, "method": {"name": "magnetocrystalline anisotropy, for the crystal as relaxed in r²SCAN", "program": "dft"}, "notes": ["The remaining notes are on the crystal's structure and ground state.", "r²SCAN can choose the wrong magnetic order, or give one to a crystal that really has none."], "caution": "The crystal's structure or ground state is in some doubt; see the notes after the results.", "structure": {"cell": {"a": 9.93, "b": 5.082, "c": 6.097, "beta": 115.68}, "sites": [["Ag", "2a", 0, 0, 0], ["Sr", "4i", 0.1996, 0, 0.7], ["B", "4i", 0.4793, 0, 0.2474], ["O", "4i", 0.3291, 0, 0.1569], ["O", "8j", 0.0641, 0.27, 0.2985]], "relaxed_in": "r²SCAN", "starting_structure": "a calculated one, made by putting other elements into a structure from the Materials Project or the Crystallography Open Database and relaxing it with the learned potential PET-OMat"}, "ground_state": {"method": "r²SCAN", "program": "dft", "energy_above_hull_meV_per_atom": 13, "magnetic_order": "antiferromagnetic"}, "notes_on_the_results": {"notes": ["The anisotropy is not settled, since second variation couldn't be solved, and self-consistent runs alone aren't made for an order of so low a symmetry. The finest k-mesh has 60 points, with a smearing of 0.05 eV.", "The remaining notes are on the crystal's structure and ground state.", "Without a U, the gap in r²SCAN of a compound with moments on an open d shell can be several times too narrow."]}, "run_times": {"this_calculation": ["r²SCAN single point with force-theorem magnetic anisotropy, stopped by an error (22 atoms, 60 k-points, spin-polarised): 66 s on 16 vCPUs (AMD EPYC).", "r²SCAN single point (22 atoms, 60 k-points, spin-polarised): 28 s on 16 vCPUs (AMD EPYC).", "pymatgen, Ewald sums of magnetic dipoles: 1 s on 4 vCPUs (Intel Xeon).", "Together these used 25 vCPU-minutes."]}}